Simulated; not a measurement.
{"formula": "SrCaAu2As2", "space_group": "P-3m1", "property": "Mössbauer parameters", "of": {"nucleus": "197Au"}, "method": {"name": "r²SCAN", "program": "dft", "known_error": "Those of linear gold(I) were 11 to 38% too small, and those of square-planar gold(III) up to 1.9 mm/s off, most of all where the measured one is near zero."}, "notes": ["Spin–orbit coupling is left out, which can move the gradients at and beside Au. In our tests it moved some heavy elements' by next to nothing, and Bi's in Bi₂Se₃ by over half.", "The line was fitted to shifts from −1.47 to +2.45 mm/s, so one outside that range may be further off."], "values": {"sites": {"Au": {"isomer_shift_mm_per_s": null, "quadrupole_splitting_mm_per_s": 4.62, "Vzz_1e21_V_per_m2": 43.5, "asymmetry": 0, "Vzz_axis": "along c"}}}, "structure": {"cell": {"a": 4.449, "c": 8.232}, "sites": [["Sr", "1a", 0, 0, 0], ["Ca", "1b", 0, 0, 0.5], ["Au", "2d", "1/3", "2/3", 0.2674], ["As", "2d", "1/3", "2/3", 0.7426]], "relaxed_in": "r²SCAN", "starting_structure": "a calculated one from the Open Quantum Materials Database"}, "ground_state": {"method": "r²SCAN", "program": "dft", "energy_above_hull_meV_per_atom": 0, "magnetic_order": "none"}, "notes_on_the_results": {"notes": ["The parameters are for atoms at rest. Velocities are for the γ ray of 77.3 keV. The splitting has the sign of eQVzz, for the ground level's tabulated quadrupole moment Q of +547 mb (Stone, IAEA, INDC(NDS)-0833, 2021).", "At Au the isomer shift comes out as +3.20 mm/s.", "By Löwdin's projections in the DFT code, Au's d orbitals hold 9.65 electrons, and dxy + dx²−y² − (dxz + dyz)/2 − dz² is −0.06, with z along the axis of Vzz. These counts move charge from anions to cations, so they compare only between sites with like neighbours, and to about 0.03 electron. A positive imbalance makes Vzz more positive, but uneven p orbitals, which aren't counted, often outweigh it.", "The isomer shift is against a source in Pt, from the density at the nucleus by a straight line that is fitted to the measured shifts of 12 sites. It misses those by nearly a fifth of their range, so the shift isn't given as a value."]}, "run_times": {"this_property": ["r²SCAN single point with electric field gradients (6 atoms, 3,240 k-points): 32 s on 4 vCPUs (Intel Xeon).", "r²SCAN single point with electric field gradients on a coarser k-mesh as a check (6 atoms, 1,568 k-points): 24 s on 4 vCPUs (Intel Xeon).", "r²SCAN single point (6 atoms, 726 k-points): 17 s on 4 vCPUs (AMD EPYC).", "Together these used 4.9 vCPU-minutes."]}}